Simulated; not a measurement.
{"formula": "Ni3Nb(PO4)4", "space_group": "Pm", "property": "magnetic ground state among collinear orders", "method": {"name": "r²SCAN+U (U = 2.4 eV on Ni)", "program": "dft", "known_error": "On oxides and halides with a U in our tests, it told rightly whether a magnet has a net moment or is an antiferromagnet in 158 of 184, missed measured ordered moments by 0.3 μB on average, and gave an order to 10 of 11 that really have none. Its competing phases and elements may have used any of our builds. Put on one zero, their energies agreed within 0.13 meV per atom in nine of ten, but about one magnetic run in fifty ended in another state."}, "notes": ["The moments are spins alone, and a site's is that within a sphere whose radius is about 0.4 of its atom's shortest bond.", "A label such as Ni1 counts that element's sites, in the structure's order.", "The polarisation is averaged over about 0.1 eV."], "caution": "Some of these results are doubtful; see the notes after them.", "values": {"magnetic_order": "ferromagnetic", "kind_of_order_is_decided_in_this_method": false, "net_moment_μB_per_formula_unit": 5.0, "magnetisation_T": 0.21, "site_moments_μB": {"Ni1": 1.51, "Ni2": 1.7, "Ni3": 1.64, "O2": -0.12, "O3": -0.06}, "spin_polarisation_at_fermi_level_percent": 100, "whole_band_gap_of_the_insulating_spin_eV": 2.43, "list_of_orders": [{"order": "parallel spins", "energy_meV_per_magnetic_atom": 0}, {"order": "spins opposed in none of the Ni1–Ni3 pairs at 3.78 Å, none of the Ni1–Ni2 pairs at 5.13 Å and all at 5.40 Å", "energy_meV_per_magnetic_atom": 0.0}, {"order": "spins opposed in none of the Ni1–Ni3 pairs at 3.78 Å, all of the Ni1–Ni2 pairs at 5.13 Å and none at 5.40 Å", "energy_meV_per_magnetic_atom": 2.8}, {"order": "spins opposed in all of the Ni1–Ni3 pairs at 3.78 Å, none of the Ni1–Ni2 pairs at 5.13 Å and none at 5.40 Å", "energy_meV_per_magnetic_atom": 9.7}]}, "structure": {"cell": {"a": 4.826, "b": 5.787, "c": 9.839, "beta": 91.24}, "sites": [["Ni", "1a", 0, 0, 0], ["Ni", "1a", 0.3898, 0, 0.4896], ["Ni", "1b", 0.5045, 0.5, 0.0378], ["Nb", "1b", 0.9012, 0.5, 0.5445], ["P", "1a", 0.563, 0, 0.1739], ["P", "1a", 0.8659, 0, 0.6822], ["P", "1b", 0.0481, 0.5, 0.8724], ["P", "1b", 0.3146, 0.5, 0.3519], ["O", "1a", 0.1698, 0, 0.6545], ["O", "1a", 0.2474, 0, 0.1562], ["O", "1a", 0.6142, 0, 0.3279], ["O", "1a", 0.7816, 0, 0.8265], ["O", "1b", 0.1034, 0.5, 0.7107], ["O", "1b", 0.2713, 0.5, 0.2043], ["O", "1b", 0.6199, 0.5, 0.3999], ["O", "1b", 0.7397, 0.5, 0.8774], ["O", "2c", 0.1668, 0.2985, 0.4315], ["O", "2c", 0.2029, 0.2915, 0.9346], ["O", "2c", 0.708, 0.2075, 0.1041], ["O", "2c", 0.7186, 0.2085, 0.6002]], "relaxed_in": "r²SCAN+U (U = 2.4 eV on Ni)", "starting_structure": "a calculated one from the Alexandria database"}, "ground_state": {"method": "r²SCAN+U", "program": "dft", "energy_above_hull_meV_per_atom": 102}, "notes_on_the_results": {"notes": ["By their coarse meshes of k-points, the list's energies can be several meV off.", "The magnetic order is undecided, since the lowest states are too close to rank with confidence. One of them has opposed spins and no net moment, and the values are for another.", "This is the lowest state found from 26 collinear starts. The list's distances and energies, per Ni, are from rougher runs with fewer k-points, on the structure relaxed from parallel spins. With the full k-points, and relaxed only where that promised a gain, the best other state lies within 0.1 meV per Ni of it. The list leaves out further states, from +2.9 up.", "The electrons with a U may settle in several states, and this is the lowest that a search found in this cell.", "The ground state's Fermi level lies about 0.3 eV below a gap of about 1.8 eV, with 1 hole between them for every 24 atoms. A functional without exact exchange, or a high symmetry, can spread out a carrier that the real crystal traps. It is a half-metal, with its gap in the minority spin.", "The crystal comes out as a metal with its U, which suits insulators: a U favours moments, and an order of charges or orbitals that would open a gap can be missed."]}}